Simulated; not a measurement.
{"formula": "La2Pd6Ge3", "space_group": "P-62m", "property": "orbital make-up of the electronic states", "method": {"name": "r²SCAN, with Löwdin's projections of the states", "program": "our DFT code", "known_error": "In our tests on 61 crystals, our DFT code and VASP agreed within 0.05 eV on a centre and 1 point on a share nine times in ten, but another choice of orbitals often changes a share by 10 to 60% of itself, and typically moves a centre by 0.1 eV, or by 0.3 for an early metal's d and 0.7 for a metal's p."}, "notes": ["Our DFT code projects the states on free atoms' orbitals, made orthogonal by Löwdin's method, and our own script averages over energy, so counts and shares are approximate.", "A shell's centre is the mean energy of the middle 80% of its filled states, over all its element's atoms, and its marks are the means around their 10% and 90% points. Its count includes its share of the bonds, so a formally empty shell has one too.", "Energies are from the Fermi level, and states are counted down to −12 eV, or −17 for La 5d, Ge 4s and Ge 4p. A shell may have gaps between its marks, so its centre is a mean and needn't be a level. Weight in a distant band can pull a mark far out, and the centre too.", "Densities of states are of both spins, and are converged to about 5%, except beside narrow peaks and in dips. Those at the Fermi level are averaged over about 0.1 eV, so beside a steep edge they take in its tail.", "The rest of the states lies in shells that aren't named, such as most elements' outer s, or in no orbital, as between the atoms. Most metals' empty p shells aren't projected on, so their neighbours' counts and shares take in part of that weight.", "The d shell of La is wide enough to take in part of the neighbours' states, so its weight in the filled states and at the Fermi level can be too high.", "The f shell of La is empty in the free atom, so its count is mixed in from other states, and its weight in the filled states and at the Fermi level depends much on the projection."], "values": {"filled_shells": {"La 5d": {"electrons_per_atom": 2.0, "centre_eV": -2.61, "lower_mark_eV": -7.1, "upper_mark_eV": -0.4}, "La 4f": {"electrons_per_atom": 0.2, "centre_eV": -2.06, "lower_mark_eV": -4.7, "upper_mark_eV": -0.2}, "Pd 4d": {"electrons_per_atom": 9.3, "centre_eV": -3.08, "lower_mark_eV": -4.6, "upper_mark_eV": -1.5}, "Ge 4s": {"electrons_per_atom": 1.4, "centre_eV": -8.94, "lower_mark_eV": -9.7, "upper_mark_eV": -3.5}, "Ge 4p": {"electrons_per_atom": 2.8, "centre_eV": -3.09, "lower_mark_eV": -4.9, "upper_mark_eV": -0.4}}, "states_at_the_fermi_level_per_eV_per_atom": 0.61, "mean_states_per_eV_per_atom_in_ranges_from_the_fermi_level": {"−1.5 to 0 eV": 0.6, "−0.3 to 0 eV": 0.51, "0 to 0.3 eV": 0.45, "0 to 1.5 eV": 0.46}, "shares_at_the_fermi_level_percent": {"Ge 4p": 35, "Pd 4d": 34, "La 5d": 19, "La 4f": 3, "Ge 4s": 2, "the rest": 8}, "states_at_the_fermi_level_per_eV_per_atom_of_its_element": {"La 5d": 0.64, "La 4f": 0.087, "Pd 4d": 0.38, "Ge 4s": 0.04, "Ge 4p": 0.77}}, "structure": {"cell": {"a": 7.452, "c": 4.436}, "sites": [["La", "2c", "1/3", "2/3", 0], ["Pd", "3f", 0.2099, 0, 0], ["Pd", "3g", 0.6994, 0, 0.5], ["Ge", "3g", 0.3645, 0, 0.5]], "relaxed_in": "r²SCAN", "starting_structure": "a calculated one from the Alexandria database"}, "ground_state": {"method": "r²SCAN", "program": "our DFT code", "energy_above_hull_meV_per_atom": 46, "magnetic_order": "none"}, "notes_on_the_results": {"notes": ["Within 1.5 eV of the Fermi level the density of states, per eV and atom and averaged over about 0.1 eV, is highest (0.89) at the lower end of that range. Within 1.5 eV of the Fermi level it is lowest (0.31) at +0.45 eV."]}, "run_times": {"this_property": ["Our DFT code, r²SCAN single point with density of states (11 atoms, 288 k-points, 1,500-point k-mesh for the density of states): 26 s on 16 vCPUs (AMD EPYC)."]}}